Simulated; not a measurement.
{"formula": "LuPtP", "space_group": "P-6m2", "property": "Bader charges", "method": {"name": "r²SCAN, with Bader's analysis of the density", "program": "our DFT code", "known_error": "In our tests on over 100 crystals, our DFT code's and VASP's mean charges of an element differed by 0.01 e in the median, and by about 0.3 e at most, in perchlorates, where our DFT code's match a calculation with all the electrons."}, "notes": ["A Bader charge is not an oxidation state: in a salt it's usually smaller, and in an alloy it also counts how the atoms share the space.", "Our own script averages the atoms' charges, and gives any maximum of the density on a bond between two like atoms of a non-metal or metalloid to those atoms.", "Electrons between the atoms, as in an electride, count as an atom's unless the density has a maximum there.", "The values leave out spin–orbit coupling."], "structure": {"cell": {"a": 4.068, "c": 3.803}, "sites": [["Lu", "1a", 0, 0, 0], ["Pt", "1d", "1/3", "2/3", 0.5], ["P", "1f", "2/3", "1/3", 0.5]], "relaxed_in": "r²SCAN", "starting_structure": "a calculated one from the Materials Project"}, "values": {"mean_charges_e": {"Lu": 1.85, "Pt": -1.18, "P": -0.67}, "mean_basin_volumes_Å3": {"Lu": 13.8, "Pt": 22.5, "P": 18.2}}, "ground_state": {"method": "r²SCAN", "program": "our DFT code", "energy_above_hull_meV_per_atom": 0, "magnetic_order": "none"}, "run_times": {"this_property": ["Our DFT code, r²SCAN single point with Bader charges (3 atoms, 4,608 k-points): 20 s on 4 vCPUs (AMD EPYC)."]}}